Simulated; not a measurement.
{"molecule": "SiMe2F", "what": "The cross section and rate for the ionisation of fluorodimethylsilicon by electrons, with its polarisability, in the gas", "formula": "C2H6FSi", "ligands": {"Me": "methyl"}, "about": "Each species is calculated as one molecule in vacuum, in its lowest form found. Molecules are chosen to fill series, and some have never been made.", "series": ["The ions of MMe2F, in the gas", "The ions of SiFX2, in the gas", "The ions of SiMe2X, in the gas", "The ions of SiMeₙF, in the gas", "The ions of SiMe₃₋ₙFₙ, in the gas", "The ions of SiMe2Fₙ, in the gas"], "method": {"structure": "The lowest form found of the neutral, a doublet, from starts that the learned potential OrbMol-v2 proposed. It was relaxed in ωB97X-D3(BJ), in PySCF.", "cross_section": "The binary-encounter-Bethe (BEB) model of Kim and Rudd (Phys. Rev. A 50, 3954), a formula with no fitted constant, on the binding and kinetic energies of Hartree–Fock orbitals from PySCF 2.15.1. Those are in def2-TZVP. The level with the largest share (96%) of the orbital that ωB97X-D3(BJ)'s ion lacks is moved to ωB97M-V's vertical ionisation energy, as is any that lies above that, and the others keep Hartree–Fock's energies, which are often too deep. The rates depend strongly on those levels, so they're rougher than the peak. It's the total over all the ions that a collision gives, but leaves out excitation followed by autoionisation. Orbitals of like energies are listed together. Atoms beyond Ne have that basis uncontracted, and SBKJC core potentials, after Huo and Kim (Chem. Phys. Lett. 319, 576). Ionisation from those cores is left out.", "on_G₀W₀'s_levels": "The same sum, on ωB97X-D3(BJ)'s orbitals in that basis, with their binding energies from PySCF's G₀W₀ (density-fitted, by analytic continuation), and with no level moved. Each estimates a band of the photoelectron spectrum, without spin–orbit coupling, though beyond about 20 eV a real band often breaks up into satellites. Levels that DFT puts deeper than 40 eV only keep DFT's energies, and are marked so. A level's make-up is Löwdin's, in the free atoms' orbitals. Each spin has levels of its own, which only roughly stand for the ion's multiplets.", "dipole_and_polarisability": "ωB97M-V without its VV10 term, in PySCF, with all electrons in x2c-TZVPPall and diffuse functions. The polarisability is the electronic part alone, from the dipole in small static fields."}, "checks_against_measurements": ["On 13 measured peak cross sections of main-group molecules (etchants, CO2 and halides of Si, Ga, Ge and Sn), BEB on Hartree–Fock's levels is off by a mean of 1.54 Å² (20.6%), and it misses the limits that were set beforehand (20% in values, 50% in their differences, and 85% of those with the right sign). Its mean signed error is -9.8%, and its largest is 3.71 Å². Its differences between related molecules are 38% off, and 10 of the 11 that are clearly not zero have the right sign. On those 13, BEB on G₀W₀'s levels is off by 22.7%, and misses the limits too. On 7 more (alcohols, oxides of nitrogen and C2H2), which are too few to judge, the two are off by 12.5% and 20.6%, or 16.1% and 19.5% with a rough value for SiMe4.", "The rates, and the cross sections away from the peak, aren't checked.", "On 240 measured photoelectron bands up to 20 eV, of 50 small closed-shell molecules with no metal (matched in order), G₀W₀ is off by a mean of 0.24 eV (1.6%) and at most 1.0 eV, which passes the limit of 3% that was set beforehand. On 58 measured first bands of closed shells, many with heavy atoms, G₀W₀ is off by a mean of 0.15 eV (1.3%) and at most 0.5 eV, which passes the limit of 3% that was set beforehand. Radicals' aren't checked.", "On 16 measured polarisabilities (of hydrides, halides, three metallocenes and OsO4), ωB97M-V is off by a mean of 0.31 Å³ (3.6%), which passes the limit of 6% that was set beforehand, as do its trends. It had no case like this one, so this counts as unchecked."], "vertical_ionisation_energy_eV": {"ωB97M-V": 7.78, "PBE0-D3(BJ)": 8.0, "r²SCAN-D4": 8.01, "B2GP-PLYP-D3(BJ)": 7.93, "CCSD(T)": 7.97}, "Hartree–Fock_orbitals_[binding_eV,kinetic_eV,electrons]": [[8.9, 22.2, 1, "moved to the ionisation energy"], [11.9, 30.9, 1], [12.3, 31.4, 1], [14.6, 32.3, 1], [15.0, 27.5, 4], [15.1, 32.6, 1], [15.5, 27.3, 2], [15.7, 24.8, 1], [16.1, 28.2, 1], [17.5, 76.3, 2], [17.8, 76.1, 2], [19.6, 67.9, 1], [20.0, 63.4, 1], [25.5, 33.3, 2], [26.3, 30.7, 2], [42.6, 102.6, 2], [305.1, 435.9, 4], [714.8, 1013.4, 2]], "BEB_cross_section_Å²": {"8 eV": 0.0318, "10 eV": 0.338, "12 eV": 0.615, "15 eV": 1.18, "20 eV": 3.16, "30 eV": 6.29, "50 eV": 8.95, "70 eV": 9.58, "100 eV": 9.39, "200 eV": 7.54, "500 eV": 4.48, "1000 eV": 2.73}, "its_peak": {"eV": 76, "Å²": 9.6}, "BEB_rate_coefficient_for_Maxwellian_electrons_m³_per_s": {"kT = 2 eV": {"value": 3.7e-16, "with_the_methods'_highest_and_lowest_ionisation_energies": [3.2e-16, 3.7e-16]}, "kT = 3 eV": {"value": 2.2e-15, "with_the_methods'_highest_and_lowest_ionisation_energies": [2e-15, 2.2e-15]}, "kT = 5 eV": {"value": 1.3e-14, "with_the_methods'_highest_and_lowest_ionisation_energies": [1.2e-14, 1.3e-14]}, "kT = 10 eV": {"value": 6.4e-14, "with_the_methods'_highest_and_lowest_ionisation_energies": [6.3e-14, 6.4e-14]}}, "on_G₀W₀'s_levels": {"G₀W₀_levels_[binding_eV,kinetic_eV,electrons,make-up]": [[8.2, 24.2, 1, "55% Si 3p"], [11.3, 34.6, 1, "66% C 2p"], [11.6, 35.2, 1, "66% C 2p"], [13.8, 41.7, 1, "47% C 2p, 26% F 2p"], [14.1, 43.3, 1, "44% C 2p, 27% F 2p"], [14.2, 38.6, 2, "47% C 2p, 32% H 1s"], [14.4, 26.6, 2, "59% C 2p, 37% H 1s"], [14.6, 45.1, 2, "40% C 2p, 32% F 2p"], [14.9, 26.2, 1, "58% C 2p, 28% H 1s"], [15.1, 29.7, 1, "53% C 2p, 22% H 1s"], [15.4, 54.1, 1, "53% F 2p, 25% C 2p"], [15.6, 64.4, 2, "70% F 2p"], [15.7, 56.6, 1, "58% F 2p, 20% C 2p"], [17.8, 59.1, 2, "62% F 2p"], [22.6, 34.2, 2, "52% C 2s, 37% H 1s"], [23.2, 31.2, 2, "50% C 2s, 34% H 1s"], [36.6, 102.8, 2, "87% F 2s"], [279.2, 435.5, 4, "99% C 1s", "DFT's"], [673.1, 1012.9, 2, "100% F 1s", "DFT's"]], "BEB_cross_section_Å²": {"10 eV": 0.223, "12 eV": 0.511, "15 eV": 1.22, "20 eV": 3.51, "30 eV": 6.91, "50 eV": 9.74, "70 eV": 10.4, "100 eV": 10.2, "200 eV": 8.19, "500 eV": 4.86, "1000 eV": 2.96}, "its_peak": {"eV": 76, "Å²": 10.4}, "BEB_rate_coefficient_for_Maxwellian_electrons_m³_per_s": {"kT = 2 eV": 3e-16, "kT = 3 eV": 2.1e-15, "kT = 5 eV": 1.3e-14, "kT = 10 eV": 6.9e-14}, "agreement": "Its first level, at 8.24 eV, is 6% above ωB97M-V's vertical ionisation energy. Its peak is 9% above that on Hartree–Fock's levels, and its rate at kT = 3 eV is 6% below theirs."}, "in_ωB97M-V": {"dipole_moment_D": 1.87, "mean_polarisability_Å³": 8.47}, "atoms_in_ωB97X-D3(BJ)_Å": "Si 0.000 0.000 0.000; C -0.457 -0.146 1.809; H -1.297 -0.829 1.955; H 0.393 -0.516 2.388; H -0.740 0.838 2.196; C 1.404 1.208 -0.267; H 1.120 2.192 0.122; H 1.646 1.312 -1.327; H 2.301 0.872 0.260; F -1.295 0.589 -0.776", "run_times": ["ωB97X-D3(BJ) relaxations of a neutral species, with its vibrations, and its single points in four functionals and with spin–orbit coupling, and its ions at that structure, its Hartree–Fock orbitals and its dipole in small fields, in PySCF (10 atoms): 481 s on 4 vCPUs (AMD EPYC).", "ωB97X-D3(BJ) single points of a neutral and its cation, with the neutral's Hartree–Fock orbitals and G0W0 levels, in PySCF (10 atoms): 31 s on 4 vCPUs (AMD EPYC)."]}